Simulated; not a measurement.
{"formula": "Tl2SeO4", "space_group": "Pnma", "property": "relaxed structure and ground state", "method": {"name": "r²SCAN0", "program": "dft", "in_general": "The crystal is relaxed with density functional theory in a plane-wave PAW code, using r²SCAN0, a hybrid of r²SCAN with a quarter of exact exchange, with spin. DFT starts from a learned potential's guess (PET-MAD or PET-OMat) where that lies near the starting structure, and from the starting structure too where the guess goes far. A few collinear magnetic orders are tried wherever a moment survives, and the relaxation keeps the starting symmetry unless such an order lowers it. All this is at 0 K, for perfectly ordered crystals, without zero-point energy, spin–orbit coupling, a Hubbard U or long-range dispersion forces. Here r²SCAN relaxes each crystal first and searches its magnetic orders. r²SCAN0 then relaxes it again on a coarser k-mesh, and its energy is corrected to the usual mesh by the change that r²SCAN shows between the two. In HSE06, where we tested it, that leaves an error of about 2 meV per atom in an insulator, and up to 20 in a metal. Where both functionals give a crystal no moments and a gap of over 0.15 eV, and r²SCAN shows that the coarser mesh displaces its structure, that is corrected in the same way.", "caveats": ["Spin–orbit coupling, which is left out, may narrow this gap. In our tests on 202 insulators with thallium, pooled over methods from PBE and r²SCAN to hybrids and G₀W₀, it took 0.15 eV off the gap in the median, and up to 1.0."]}, "values": {"volume_Å3_per_atom": 19.14, "density_g_per_cm3": 6.84, "formation_energy_eV_per_atom": -0.89, "band_gap_eV": 5.58, "least_direct_gap_eV": 5.7, "magnetic_order": "none"}, "structure": {"cell": {"a": 8.135, "b": 5.841, "c": 11.278}, "sites": [["Tl", "4c", 0.0055, 0.25, 0.2305], ["Tl", "4c", 0.3215, 0.25, 0.928], ["Se", "4c", 0.3118, 0.25, 0.5719], ["O", "4c", 0.2683, 0.25, 0.4302], ["O", "4c", 0.5092, 0.25, 0.5947], ["O", "8d", 0.2319, 0.019, 0.6295]], "relaxed_in": "r²SCAN0", "starting_structure": "a measured one from the Crystallography Open Database", "before_relaxation": {"space_group": "Pnma", "cell": {"a": 7.938, "b": 6.084, "c": 10.965}, "sites": [["Tl", "4c", 0.0017, 0.25, 0.2162], ["Tl", "4c", 0.3283, 0.25, 0.9164], ["Se", "4c", 0.2915, 0.25, 0.5784], ["O", "4c", 0.218, 0.25, 0.4399], ["O", "4c", 0.495, 0.25, 0.5768], ["O", "8d", 0.2202, 0.032, 0.6448]]}}, "measured": ["Measured at 30 K: a = 7.938 Å, b = 6.084 Å and c = 10.965 Å (Journal of Solid State Chemistry 177, 1127, 2004; COD 1533173). The relaxed volume is 1.2% larger. In the measured cell, the relaxed fractional coordinates put the farthest atom 0.41 Å from its measured place."], "notes_on_the_results": {"notes": ["Relaxed Tl₂SeO₄: space group Pnma, 28 atoms in the primitive cell, 19.14 Å³ per atom, 6.84 g/cm³", "Neighbours: Tl1 has 6 O at 2.65 to 3.10 Å [2 more O at 3.30 Å]. Tl2 has 5 O (1 at 2.55, 2 at 2.80 and 2 at 3.01 Å). Se has 4 O (3 at 1.63 and 1 at 1.64 Å) [SeO₄ tetrahedron]. O1 has 1 Se at 1.64 Å and 4 Tl (1 at 2.65, 2 at 3.01 and 1 at 3.10 Å). O2 has 1 Se at 1.63 Å and 1 Tl at 2.55 Å (Se–O–Tl 165°). O3 has 1 Se at 1.63 Å and 3 Tl (1 at 2.80, 1 at 2.89 and 1 at 2.95 Å). The shortest Tl–Tl distance is 3.93 Å.", "DFT ends in this structure both from the starting structure and from a learned potential's guess. Those two relaxations were in r²SCAN, from whose result r²SCAN0 went on.", "Formation energy: −0.890 eV per atom, from hcp Tl (space group P6_3/mmc), trigonal Se (space group P3_121) and O₂ molecules.", "Magnetism: no moments.", "r²SCAN had relaxed the crystal to 18.91 Å³ per atom.", "Band gap (r²SCAN0): 5.58 eV, indirect, from a point near k = (0.25, 0, 0) to a point near k = (0.5, 0.31, 0). The least direct gap is 5.70 eV, at a point near k = (0.42, 0.25, 0). Spin–orbit coupling, which is left out, may narrow this gap. In our tests on 202 insulators with thallium, pooled over methods from PBE and r²SCAN to hybrids and G₀W₀, it took 0.15 eV off the gap in the median, and up to 1.0. On this structure r²SCAN's gap is 3.88 eV, and its least direct gap is 3.99 eV. Here k is in the reciprocal axes of the conventional cell."]}, "run_times": {"this_calculation": ["The learned potential PET-MAD, first guess at the structure, which DFT may not use (28 atoms): 12 s on 4 vCPUs (AMD EPYC).", "r²SCAN single point, 3 runs (28 atoms): from 18 s (8 k-points) to 43 s (24 k-points, spin-polarised) on 4 vCPUs, summing to 1.7 min.", "r²SCAN single point (28 atoms, 80 k-points): 16 s on 16 vCPUs (Intel Xeon).", "r²SCAN relaxation, 4 runs (28 atoms): from 9 s (12 k-points, 3 steps) to 30 s (16 k-points, 9 steps) on 16 vCPUs (AMD EPYC), summing to 77 s.", "r²SCAN0 relaxation (28 atoms, 8 k-points, 8 steps): 4.3 min on 16 vCPUs (Intel Xeon).", "r²SCAN single point with band energies, 3 runs (28 atoms, 16 k-points): from 6 s (bands at 16 k-points) to 38 s (bands at 43 k-points) on 16 vCPUs, summing to 55 s.", "r²SCAN0 single point with band energies (28 atoms, 18 k-points, bands at 4 k-points): 60 s on 16 vCPUs (Intel Xeon).", "Together these used 2.2 vCPU-hours."]}}